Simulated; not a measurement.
{"formula": "FeSiB", "space_group": "C2/m", "property": "surface energy and work function", "of": {"face": "(0 0 1)", "termination": "Si, with Fe at 0.97 Å beneath it as cut"}, "method": {"name": "r²SCAN on a slab", "program": "dft", "known_error": "In our r²SCAN tests on four faces of Fe and Ni, work functions were 0.25 to 1.0 eV too low, and Fe's mean surface energy matched measurement; other magnets' are untested."}, "notes": ["The slab was started in the crystal's magnetic order, and no other was tried at the face.", "The surface stress is rough: in our test on one face of a metal, it went from 0.8 to 1.9 N/m with the mesh and the thickness.", "The moments are sizes, for each element's outermost atoms, however deep those lie. Each is within a sphere whose radius is about 0.4 of its atom's shortest bond, so a change in that bond at the face changes the value by that alone.", "The cut breaks 26.8 Si–Si (2.51 to 2.57 Å) and 17.8 Fe–Si (2.38 Å) bonds per nm², for the two new faces together.", "The slab is bare and stoichiometric. A learned potential (PET-OMat) chose its cut and starting positions, from which r²SCAN relaxed it. A reconstruction may have been missed, and no other thickness was tried.", "The remaining notes are on the crystal's structure and ground state.", "r²SCAN puts the magnetic metals Cr, Fe and Co too low in energy beside many of their compounds, so one that has been made can seem unstable, most of all where that element is among its competing phases.", "r²SCAN can give a metal moments that are too large, or that the real one lacks, and can choose the wrong order."], "values": {"surface_energy_J_per_m2": 2.0, "work_function_eV": 4.72, "tensile_surface_stress_averaged_over_directions_N_per_m": 0.9, "outer_atoms_move_out_from_slab_middle_A": {"Si": -0.04}, "moment_within_spheres_of_topmost_atoms_μB": {"Fe": 1.41}, "their_moment_within_spheres_in_the_crystal_μB": {"Fe": 1.08}}, "structure": {"cell": {"a": 7.061, "b": 3.176, "c": 5.625, "beta": 108.1}, "sites": [["Fe", "4i", 0.2298, 0, 0.3133], ["Si", "4i", 0.1142, 0, 0.8685], ["B", "4i", 0.4597, 0, 0.6346]], "relaxed_in": "r²SCAN", "starting_structure": "a calculated one from the Alexandria database", "slab": {"atoms": 24, "thickness_A": 10.7, "surface_cell": {"a": 3.18, "b": 7.06, "gamma": 90.0}}}, "ground_state": {"method": "r²SCAN", "program": "dft", "energy_above_hull_meV_per_atom": 58, "magnetic_order": "antiferromagnetic"}, "run_times": {"this_property": ["The learned potential PET-OMat, first guess at the structure, which DFT may not use (12 atoms): 8 s on 4 vCPUs (Intel Xeon).", "The learned potential PET-OMat, screening and relaxations of candidate slabs, 3 runs (at most 96 atoms): from 44 s (1 face) to 7.6 min (15 faces) on 16 vCPUs (AMD EPYC), summing to 9.7 min.", "r²SCAN relaxation in a fixed cell, 3 runs (spin-polarised, cell with vacuum): from 24 s (24 atoms, 72 k-points, 4 steps) to 2.4 min (96 atoms, 24 k-points, 6 steps) on 16 vCPUs (AMD EPYC), summing to 4.2 min.", "r²SCAN single point, 6 runs (spin-polarised): from 26 s (24 atoms, 144 k-points, cell with vacuum) to 2.4 min (60 atoms, 70 k-points, cell with vacuum) on 16 vCPUs (AMD EPYC), summing to 7.6 min.", "Together these used 5.7 vCPU-hours.", "These runs were for 3 cuts of its faces together."]}}